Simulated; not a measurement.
{"formula": "La3IrSn2", "space_group": "Pnma", "property": "orbital make-up of the electronic states", "method": {"name": "r²SCAN, with Löwdin's projections of the states", "program": "our DFT code", "known_error": "In our tests on 61 crystals, our DFT code and VASP agreed within 0.05 eV on a centre and 1 point on a share nine times in ten, but another choice of orbitals often changes a share by 10 to 60% of itself, and typically moves a centre by 0.1 eV, or by 0.3 for an early metal's d and 0.7 for a metal's p."}, "notes": ["Our DFT code projects the states on free atoms' orbitals, made orthogonal by Löwdin's method, and our own script averages over energy, so counts and shares are approximate.", "A shell's centre is the mean energy of the middle 80% of its filled states, over all its element's atoms, and its marks are the means around their 10% and 90% points. Its count includes its share of the bonds, so a formally empty shell has one too.", "Energies are from the Fermi level, and states are counted down to −12 eV, or −17 for La 5d, Sn 5s and Sn 5p. A shell may have gaps between its marks, so its centre is a mean and needn't be a level. Weight in a distant band can pull a mark far out, and the centre too.", "Densities of states are of both spins, and are converged to about 5%, except beside narrow peaks and in dips. Those at the Fermi level are averaged over about 0.1 eV, so beside a steep edge they take in its tail.", "The rest of the states lies in shells that aren't named, such as most elements' outer s, or in no orbital, as between the atoms. Most metals' empty p shells aren't projected on, so their neighbours' counts and shares take in part of that weight.", "The d shell of La is wide enough to take in part of the neighbours' states, so its weight in the filled states and at the Fermi level can be too high.", "The f shell of La is empty in the free atom, so its count is mixed in from other states, and its weight in the filled states and at the Fermi level depends much on the projection.", "These states are calculated without spin–orbit coupling, which would split Ir 5d and Sn 5p."], "caution": "The crystal's structure or ground state is in some doubt; see the notes after the results.", "structure": {"cell": {"a": 12.978, "b": 4.657, "c": 11.957}, "sites": [["La", "4c", 0.057, 0.25, 0.1265], ["La", "4c", 0.2392, 0.25, 0.7967], ["La", "4c", 0.3834, 0.25, 0.0473], ["Ir", "4c", 0.1212, 0.25, 0.3621], ["Sn", "4c", 0.3015, 0.25, 0.4968], ["Sn", "4c", 0.4945, 0.25, 0.8053]], "relaxed_in": "r²SCAN", "starting_structure": "a calculated one from the Alexandria database"}, "values": {"filled_shells": {"La 5d": {"electrons_per_atom": 2.1, "centre_eV": -1.99, "lower_mark_eV": -5.6, "upper_mark_eV": -0.5}, "La 4f": {"electrons_per_atom": 0.2, "centre_eV": -1.49, "lower_mark_eV": -3.7, "upper_mark_eV": -0.4}, "Ir 5d": {"electrons_per_atom": 8.0, "centre_eV": -2.5, "lower_mark_eV": -3.3, "upper_mark_eV": -1.1}, "Sn 5s": {"electrons_per_atom": 1.4, "centre_eV": -7.28, "lower_mark_eV": -7.8, "upper_mark_eV": -5.0}, "Sn 5p": {"electrons_per_atom": 2.9, "centre_eV": -1.82, "lower_mark_eV": -3.6, "upper_mark_eV": -0.5}}, "states_at_the_fermi_level_per_eV_per_atom": 0.2, "mean_states_per_eV_per_atom_in_ranges_from_the_fermi_level": {"−1.5 to 0 eV": 0.86, "−0.3 to 0 eV": 0.24, "0 to 0.3 eV": 0.57, "0 to 1.5 eV": 0.86}, "shares_at_the_fermi_level_percent": {"La 5d": 52, "Sn 5p": 23, "Ir 5d": 8, "La 4f": 7, "Sn 5s": 1, "the rest": 10}, "states_at_the_fermi_level_per_eV_per_atom_of_its_element": {"La 5d": 0.21, "La 4f": 0.028, "Ir 5d": 0.1, "Sn 5s": 0.005, "Sn 5p": 0.14}}, "ground_state": {"method": "r²SCAN", "program": "our DFT code", "energy_above_hull_meV_per_atom": 0, "magnetic_order": "none"}, "notes_on_the_results": {"notes": ["Within 1.5 eV of the Fermi level the density of states, per eV and atom and averaged over about 0.1 eV, is highest (1.18) at −1.05 eV. It stays above half of that from −1.63 to −0.33 eV, which reaches beyond those 1.5 eV. Within 1.5 eV of the Fermi level it is lowest (0.17) at −0.05 eV.", "The remaining notes are on the crystal's structure and ground state.", "The ground state's bands, in r²SCAN, touch or overlap only slightly, and that functional can close a real gap."]}, "run_times": {"this_property": ["Our DFT code, r²SCAN single point with density of states (24 atoms, 72 k-points, 420-point k-mesh for the density of states): 4.4 min on 16 vCPUs (Intel Xeon)."]}}